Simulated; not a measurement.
{"formula": "SrAgIn", "space_group": "Pnma", "property": "optical response and colour of a metal", "method": {"name": "r²SCAN", "program": "dft", "known_error": "In our tests on 21 metals, its reflectance near 633 nm missed the measured one by 4 percentage points in the median, but by 19 to 28 in copper, TiN and AuAl₂, and in an earlier test by 38 in VN."}, "notes": ["The spectrum is that of independent particles, without local fields or spin–orbit coupling. The free electrons' damping isn't calculated, but taken as 0.1 eV. The transitions between bands are smeared by 0.1 eV, and their lifetimes, which would smooth peaks and dips, are left out.", "A reflectance is a flat surface's at normal incidence, and the colour is that of its mirror reflection in daylight. They and ε are means over polarisations. The film is free-standing and has that mean ε, and the sunlight is AM1.5G. The sphere is far smaller than the wavelength, and a value for a range is a mean over photon energy. The dip is the lowest clear local minimum from 390 to 750 nm, and its place is only rough.", "r²SCAN puts the filled d bands of Ag too high, so any transitions from them begin too low, in a true metal by some tenths of an eV.", "The lowest plasmon is taken as the first energy at which ε₁ rises through zero with an ε₂ under 2, or under 5 if that zero is sharp. The strongest peak of energy loss can lie far higher. Over 8 eV ε₁ often grazes zero, so the plasmon can be many eV wide, and another zero could have counted. Its energy hasn't been tested against measurement."], "structure": {"cell": {"a": 7.771, "b": 4.846, "c": 8.647}, "sites": [["Sr", "4c", 0.0268, 0.25, 0.1847], ["Ag", "4c", 0.2851, 0.25, 0.882], ["In", "4c", 0.1545, 0.25, 0.564]], "relaxed_in": "r²SCAN", "starting_structure": "a calculated one from the Open Quantum Materials Database"}, "values": {"unscreened_plasma_energy_of_free_electrons_eV": 3.12, "least_unscreened_plasma_energy_over_polarisations_eV": 2.69, "polarisation_of_plasmon_and_onset": "along c", "lowest_plasmon_eV": 10.56, "interband_onset_eV": null, "reflectance_percent": {"450 nm": 62, "550 nm": 64, "633 nm": 61, "650 nm": 60}, "permittivity_at_633_nm": {"ε1": -5.2, "ε2": 22}, "dip_in_reflectance": {"wavelength_nm": 690, "reflectance_percent": 59}, "interband_ε2": {"0.5 eV": 41, "0.75 eV": 40, "1 eV": 39, "1.25 eV": 31, "1.5 eV": 27, "2 eV": 22, "3 eV": 7.1, "5 eV": 3.0}, "plasmonic_quality_−ε1/ε2_at_633_nm": 0.24, "colour_CIELAB": {"L*": 84, "a*": -2, "b*": 1, "C*": 3}, "sunlight_absorbed_by_an_opaque_piece_percent": 38, "daylight_through_a_10_nm_film_percent": 23, "width_of_hyperbolic_range_eV": 0.0, "absorption_of_a_small_sphere_in_water_um2_per_um3": {"400 to 700 nm": 20, "700 to 1350 nm": 5.0}, "mean_interband_ε2_from_800_to_2500_nm": 35}, "ground_state": {"method": "r²SCAN", "program": "dft", "energy_above_hull_meV_per_atom": 16, "magnetic_order": "none"}, "notes_on_the_results": {"notes": ["The free electrons' plasma energy is 3.12 eV (2.7 along a, 3.3 along b and 3.4 along c). The plasmon is given for light polarised along c, where the crystal conducts best. That polarisation's ε₁ first rises through zero at 1.72 eV, but with an ε₂ of 18 that is too damped to count as a plasmon. The lowest zero that is sharp, or has little loss, is the plasmon at 10.56 eV.", "For light polarised along c, the ε₂ of the transitions between bands is already over 1 at 0.3 eV, the lowest energy that is looked at, so no onset is given. A clear window, in which it stays under 1 just above the plasmon, is looked for only where the plasmon lies under 5 eV.", "At 633 nm, by axis, ε is −12 + 19i along a, −6.1 + 22i along b and 2.0 + 25i along c. Depending on the polarisation, it reflects 67% along a, 61% along b and 56% along c, a contrast of 11 points.", "Between 0.5 and 5 eV, a small sphere of it in water absorbs with its most prominent peak at 4.32 eV, where its cross-section for each volume is 128 μm² per μm³ and ε is −3.0 + 3.3i for the polarisation that absorbs most. The sphere's plasmon needs ε₁ near −3.5 and a small ε₂.", "From 0.49 eV to 1.36 eV, ε₁ is negative for one polarisation and positive for another, and that is the widest of several such stretches. But to count as hyperbolic it has to be larger in size than ε₂ in both, and no such range is 0.05 eV wide. Within that stretch it comes nearest at 0.58 eV, where ε is 11 + 34i along a, 2.3 + 45i along b and −16 + 51i along c.", "The remaining notes are on the crystal's structure and ground state.", "The crystal lies 16 meV per atom above another structure of this formula, one from OQMD in space group Imm2."]}, "run_times": {"this_property": ["r²SCAN single point with independent-particle optics (12 atoms, 200 k-points, 100-point k-mesh for the optics, 195 bands, k·p interpolation between the k-points): 4.3 min on 4 vCPUs (Intel Xeon)."]}}